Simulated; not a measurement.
{"formula": "Cs2Ba3I8", "space_group": "C2/m", "property": "relaxed structure and formation energy", "method": {"name": "r²SCAN+rVV10", "program": "our DFT code"}, "notes": ["A learned potential took the relaxation's first steps, and DFT finished it. No distortion of lower symmetry was looked for, except any that an order of spins or orbitals brings, so the crystal may be unstable against one.", "The values with spin–orbit coupling rest on a further run, with no atom moved. All the others leave it out. In our tests on six compounds, our DFT code and VASP differed by 0.01 eV per atom on average in the coupling's effect on the formation energy.", "The hull is built from a list of measured and predicted phases of these elements, in the same method. Most of those were relaxed by a learned potential and then loosely by DFT, which in a few left the potential's cell as it was.", "A label such as Ba1 counts that element's sites, in the structure's order.", "The formation energy is relative to bcc Cs, bcc Ba and solid I₂.", "Our list of phases has no other structure of this formula, so none was compared.", "The gap of a halide in r²SCAN+rVV10 is typically 25 to 35% too narrow, by our tests.", "With spin–orbit coupling a gap in r²SCAN+rVV10 is usually too narrow, so it needn't be nearer the real one than the gap without."], "structure": {"cell": {"a": 18.225, "b": 10.208, "c": 8.712, "beta": 109.38}, "sites": [["Cs", "4i", 0.2694, 0, 0.8358], ["Ba", "2a", 0, 0, 0], ["Ba", "4h", 0, 0.2596, 0.5], ["I", "4i", 0.1065, 0, 0.4114], ["I", "4i", 0.3762, 0, 0.5283], ["I", "8j", 0.1126, 0.2289, 0.9005]], "relaxed_in": "r²SCAN+rVV10", "before_relaxation": {"source": "a calculated one from the Alexandria database", "space_group": "C2/m", "cell": {"a": 18.785, "b": 10.443, "c": 8.899, "beta": 109.65}, "sites": [["Cs", "4i", 0.271, 0, 0.8417], ["Ba", "2a", 0, 0, 0], ["Ba", "4h", 0, 0.2575, 0.5], ["I", "4i", 0.1037, 0, 0.4102], ["I", "4i", 0.3865, 0, 0.5525], ["I", "8j", 0.1115, 0.2243, 0.897]]}}, "values": {"formation_energy_eV_per_atom": -1.916, "energy_above_hull_meV_per_atom": 106, "cohesive_energy_eV_per_atom": 3.44, "band_gap_eV": 4.44, "gap_is_direct": false, "least_direct_gap_eV": 4.49, "density_g_per_cm3": 3.68, "volume_Å3_per_atom": 58.8, "magnetic_order": "none", "formation_energy_with_spin_orbit_eV_per_atom": -1.9, "band_gap_with_spin_orbit_eV": 4.23, "least_direct_gap_with_spin_orbit_eV": 4.26, "dimensions_of_bonding": 3, "is_polar": false, "nearest_neighbours_Å": {"Ba–I": 3.4, "Cs–I": 3.78}, "neighbours": {"Cs": "6 I at 3.78 to 3.90 Å [CsI₆ trigonal prism]", "Ba1": "6 I (4 at 3.41 and 2 at 3.46 Å) [BaI₆ octahedron, angles 85 to 95°]", "Ba2": "6 I (2 at 3.40, 2 at 3.43 and 2 at 3.52 Å) [BaI₆ octahedron, angles 82 to 100°]", "I1": "3 Ba (1 at 3.46 and 2 at 3.52 Å) and 1 Cs at 3.90 Å", "I2": "2 Ba at 3.40 Å (93° apart) and 1 Cs at 3.80 Å", "I3": "2 Ba at 3.41 and 3.43 Å (97° apart) and 2 Cs at 3.78 and 3.87 Å"}, "lowest_mixture_of_other_formulas": [{"formula": "CsBa2I5", "space_group": "P2_1/c", "share_of_atoms": 0.923, "formation_energy_eV_per_atom": -2.039, "structure_is_by_analogy": true}, {"formula": "CsI", "space_group": "Pm-3m", "share_of_atoms": 0.077, "formation_energy_eV_per_atom": -1.802, "structure_is_from": "the Materials Project"}], "energy_above_that_mixture_meV_per_atom": 106}, "notes_on_the_results": {"notes": ["Through its 6 I, each Ba shares edges with 4 Ba. That count leaves out Cs.", "No moments survive from a start with parallel spins.", "The band gap is indirect, from a point near k = (0.11, 0.44, −0.44) to the zone-boundary point k = (0, 0, 0.5). At their nearest, the two edges' k-points lie 0.28 Å⁻¹ apart. The least direct gap lies at a point near k = (0.17, 0, −0.5). Here k is in the reciprocal axes of the conventional cell."], "on_the_method": {"known_error": "On compounds with a large volume per atom in our tests, it missed measured formation enthalpies by 0.06 eV per atom and volumes by 1.7% on average. Its competing phases and elements may have used any of our builds. Put on one zero, their energies agreed within 0.13 meV per atom in nine of ten, but about one magnetic run in fifty ended in another state."}}, "run_times": {"relaxation_and_ground_state": ["The learned potential PET-MAD, first guess at the structure, which DFT may not use (13 atoms): 14 s on 4 vCPUs (AMD EPYC).", "Our DFT code, r²SCAN+rVV10 single point (13 atoms, 16 k-points, spin-polarised): 15 s on 16 vCPUs (Intel Xeon).", "Our DFT code, r²SCAN+rVV10 single point (13 atoms, 8 k-points): 18 s on 4 vCPUs (Intel Xeon).", "Our DFT code, r²SCAN+rVV10 relaxation, 2 runs (13 atoms): 15 s (16 k-points, 7 steps) and 23 s (60 k-points, 2 steps) on 16 vCPUs (Intel Xeon).", "Our DFT code, r²SCAN+rVV10 single point with band energies, 4 runs (13 atoms, 16 k-points): from 16 s (bands at 25 k-points) to 31 s (bands at 41 k-points) on 16 vCPUs (Intel Xeon), summing to 88 s.", "Our DFT code, r²SCAN+rVV10+SOC single point with band energies, 2 runs (13 atoms, 8 k-points): 19 s (bands at 12 k-points) and 21 s (with a search for the band edges over many further k-points) on 16 vCPUs.", "Together these used 50 vCPU-minutes."]}}